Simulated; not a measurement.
{"formula": "CsGaSiO4", "space_group": "P6_3", "property": "electric field gradients and quadrupole couplings", "method": {"name": "r²SCAN", "program": "dft", "known_error": "In our tests on 74 crystals, 83 quadrupole couplings of various elements lay typically 10% from the measured ones, and within 25% four times in five, though small ones can be far off."}, "notes": ["The gradients are for atoms at rest. Vzz is the tensor's principal value of largest size. A coupling is the size of eQVzz/h, for the isotope's tabulated quadrupole moment Q (Stone, IAEA, INDC(NDS)-0833, 2021). A site's number counts its element's sites in the structure's order.", "The remaining notes are on the crystal's structure and ground state.", "The gap in r²SCAN is typically 20 to 30% too narrow, by our tests."], "caution": "The crystal's structure or ground state is in some doubt; see the notes after the results.", "structure": {"cell": {"a": 5.446, "c": 9.009}, "sites": [["Cs", "2a", 0, 0, 0], ["Ga", "2b", "1/3", "2/3", 0.1908], ["Si", "2b", "1/3", "2/3", 0.8078], ["O", "2b", "1/3", "2/3", 0.9878], ["O", "6c", 0.0224, 0.5977, 0.7497]], "relaxed_in": "r²SCAN", "starting_structure": "a calculated one, made by putting other elements into a structure from the Materials Project or the Crystallography Open Database and relaxing it with the learned potential PET-OMat"}, "values": {"sites": {"Cs": {"Vzz_1e21_V_per_m2": -0.086, "asymmetry": 0.0, "isotope": "133Cs", "quadrupole_coupling_size_MHz": 0.0072, "highest_NQR_line_MHz": 0.0015}, "Ga": {"Vzz_1e21_V_per_m2": 1.59, "asymmetry": 0.0, "Vzz_axis": "along c (towards a neighbouring O)", "isotope": "69Ga", "quadrupole_coupling_size_MHz": 6.57, "highest_NQR_line_MHz": 3.28}, "Si": {"Vzz_1e21_V_per_m2": 0.22, "asymmetry": 0.0}, "O1": {"Vzz_1e21_V_per_m2": 9.92, "asymmetry": 0.0, "isotope": "17O", "quadrupole_coupling_size_MHz": 6.14, "highest_NQR_line_MHz": 1.84}, "O2": {"Vzz_1e21_V_per_m2": 9.21, "asymmetry": 0.24, "isotope": "17O", "quadrupole_coupling_size_MHz": 5.7, "highest_NQR_line_MHz": 1.69}}}, "ground_state": {"method": "r²SCAN", "program": "dft", "energy_above_hull_meV_per_atom": 27, "magnetic_order": "none"}, "notes_on_the_results": {"notes": ["By Löwdin's projections, Ga's p orbital along the axis of Vzz holds 0.42 electrons, and the two across it 0.43 each on average. These counts move charge from anions to cations, so they compare only between sites with like neighbours, and to about 0.03 electron. In our tests an imbalance of under 0.2 electron followed the gradient poorly.", "The remaining notes are on the crystal's structure and ground state.", "The crystal lies 27 meV per atom above another structure of this formula, one built by analogy with a form of CsAlSiO₄, in space group Pna2_1."]}, "run_times": {"this_property": ["r²SCAN single point with electric field gradients (14 atoms, 196 k-points): 17 s on 4 vCPUs (Intel Xeon).", "r²SCAN single point (14 atoms, 196 k-points): 16 s on 4 vCPUs (Intel Xeon).", "Together these used 2.2 vCPU-minutes."]}}